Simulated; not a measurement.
{"fragment": "CH3C(O)CCHC(CCH)CH(CH)CH2", "formula": "C10H9O", "face": "Ru(10-15)", "about": "Part of a network of reactions for the thermal atomic layer deposition of Ru on itself. The slab was cut from the crystal at rev-vdW-DF2's lattice (a = 2.711, c = 4.276 Å), and is 7.2 Å thick, with its lowest 50% of atoms held. It has narrow (0001) terraces, between steps of both close-packed sorts. In rev-vdW-DF2's tests of this slab with Cl, CO and an adatom, a finer k-mesh than the energies' moved an energy of adsorption by up to 0.01 eV (0.6%), a wider cell (where the site was the same) by 0.01 eV (0.6%), and more held layers by 0.13 eV (7.0%), where the percentages are of those energies' mean size.", "method": "Plane-wave PAW DFT. rev-vdW-DF2 made the structures and vibrations, from starts that learned potentials proposed, and r²SCAN+rVV10, optB88-vdW and RPBE are single points on those structures. optB88-vdW is close kin to rev-vdW-DF2, so their agreement shows little, and RPBE has no dispersion, so it binds large fragments too weakly. A star marks what is adsorbed. Each fragment is alone in its cell on a clean face, where a film that grows is crowded and rough. Energies are electronic, with no zero-point energy unless they say so. The slab is Ru100, with its lowest 50 atoms held, in a cell of 1.69 nm² by 25 Å, with a dipole correction. Its k-mesh is 2×2 shifted for structures and 2×2 shifted for energies, which are extrapolated from a Gaussian smearing of 0.2 eV. Each energy had a search for lower electronic states. rev-vdW-DF2's also tested for a magnet, and the other methods have spin only where it found one. Free molecules and solids were relaxed in rev-vdW-DF2 too, in cells and meshes of their own, and each method has one cutoff for them and the slab. Atoms count as bonded within 1.22 times the sum of their covalent radii plus 0.1 Å, and hollows of different stacking aren't told apart. Wavenumbers are with the slab held still, so by the reduced mass the stretch of a bond to one of its atoms is too low, by up to about half where that atom is much the lighter.", "search": "The learned potential PET-MAD relaxed 112 starts, which were made by docking it at random sites. It then tried 96 changes to the lowest. Another learned potential relaxed 144 more starts. DFT relaxed 5 of the proposed structures.", "known_errors": ["Against 9 binding energies of H, O and small molecules on Ru, Rh and Ir, derived from measurements, the mean absolute error was 0.33 eV (29% of the mean size) in rev-vdW-DF2, 0.49 (43%) in r²SCAN+rVV10, 0.33 (29%) in optB88-vdW and 0.29 (25%) in RPBE. In rev-vdW-DF2, all of them were too strong. RPBE's error is mostly that of NH₃ and two alkanes, which it binds too weakly or not at all. In rev-vdW-DF2, 7 differences between them of over 0.2 eV (0.61 on average) were 25% off, and 100% had the right sign. So rev-vdW-DF2 missed our pass mark (0.2 eV and 25%, with differences under 50% off and 85% right in sign). Trends between faces are barely tested. No measured case had a halogen, a precursor or a large ligand, or was on Mo or a compound.", "A random 75 early fragments were searched again, about three times as hard and from another seed. In rev-vdW-DF2 that found a state over 0.1 eV lower (3% of a mean formation energy) in 6 of them, by at most 0.8 eV. The larger ones among them had had about 50 to 65 starts on PET-MAD, where later ones have 112."], "first_starts_that_became_something_else_on_PET-MAD": {"CH3C(O)CCHC(CCH)CHCHCH2*": 10, "CH3C(O)CCHC(CCH)C(CH)CH2* + H*": 6, "cyclo[CH(C(CCH)(CHCC(CH3)(O)))CH2CH]*": 3, "CH3C(O)CCHC(CCH)CH(C)CH2* + H*": 3, "others": 20}, "formation_energy_eV": {"reaction": "10 CH4(g) + H2O(g) → CH3C(O)CCHC(CCH)CH(CH)CH2* + 16.5 H2(g)", "rev-vdW-DF2": 8.23, "r²SCAN+rVV10": 9.29, "optB88-vdW": 8.45, "RPBE": 12.45, "range": "4.22 eV, 44% of their mean size (1.06 eV without RPBE)", "signs": "agree"}, "in_rev-vdW-DF2": {"bonded": "C to 2 Ru (×5); C to 1 Ru (×2); O to 1 Ru", "bonds_to_the_slab_Å": {"C1–Ru(s)": [2.12, 2.17], "C3–Ru(s)": [2.09, 2.11], "C5–Ru(s)": [2.31], "C7–Ru(s)": [2.07, 2.22], "C8–Ru(s)": [2.4], "O13–Ru(s)": [1.99], "C16–Ru(s)": [2.08, 2.11], "C18–Ru(s)": [2.2, 2.33]}, "own_bonds_Å": {"C1–C3": 1.43, "C3–C4": 1.45, "C4–C5": 1.42, "C5–C7": 1.45, "C7–C8": 1.42, "C8–C9": 1.5, "C8–O13": 1.34, "C4–C14": 1.51, "C14–C16": 1.54, "C14–C18": 1.53}, "bader_charge_e": -1.79, "bader_charges_e": {"C1": -0.3, "C3": -0.28, "C4": -0.03, "C5": -0.11, "C7": -0.27, "C8": 0.56, "C9": 0.03, "O13": -1.02, "C14": 0.07, "C16": -0.35, "C18": -0.28}, "work_function_eV": {"clean": 4.87, "with_it": 4.43}, "d_band_centre_of_the_bonded_atoms_when_clean_eV": -1.43, "largest_move_of_a_slab_atom_Å": 0.12, "wavenumbers_cm-1": "67 104 134 159 172 220 238 268 283 297 328 342 358 408 413 424 451 477 505 517 527 561 590 620 691 711 723 777 806 853 871 935 971 985 987 1014 1054 1080 1108 1124 1172 1206 1210 1249 1309 1335 1346 1369 1395 1413 1436 2692 2869 2913 2917 2934 2945 2996 3001 3040", "poses_and_their_eV_above_it_on_the_structures_mesh": [["C to 2 Ru (×5); C to 1 Ru (×2); O to 1 Ru", 0.0], ["C to 2 Ru (×3); C to 1 Ru (×3); O to 1 Ru; C to 3 Ru; H to 1 Ru", 0.22], ["C to 2 Ru (×3); C to 1 Ru (×4); O to 2 Ru; C to 3 Ru", 0.41], ["C to 2 Ru (×4); C to 1 Ru (×3); O to 1 Ru", 0.66]], "structure_Å": "C1 0.00 0.00 0.58; H2 -0.63 0.23 1.46; C3 0.69 -1.26 0.52; C4 0.52 -2.55 1.15; C5 -0.70 -3.22 1.44; H6 -0.62 -4.04 2.16; C7 -1.99 -2.61 1.18; C8 -3.11 -2.74 2.06; C9 -3.12 -3.54 3.33; H10 -2.91 -2.89 4.19; H11 -4.12 -3.98 3.48; H12 -2.38 -4.35 3.31; O13 -4.15 -1.91 1.94; C14 1.81 -3.20 1.63; H15 1.62 -3.66 2.62; C16 2.34 -4.27 0.65; H17 2.50 -5.25 1.12; C18 2.92 -2.15 1.66; H19 2.79 -1.33 2.38; H20 3.91 -2.62 1.95; Ru(s) -0.71 0.46 -1.42; Ru(s) 1.29 1.52 -0.14; Ru(s) 0.61 -1.92 -1.48; Ru(s) 2.65 -0.86 -0.10; Ru(s) -0.71 -4.15 -0.68; Ru(s) -2.08 -1.76 -0.71; Ru(s) -3.27 -4.00 0.03; Ru(s) -4.60 -1.60 0.02; Ru(s) 1.90 -4.33 -1.41; Ru(s) 3.94 -3.21 -0.16"}, "run_times": ["a search for a fragment's poses with the learned potential PET-MAD (120 atoms): 982 s on 16 vCPUs (AMD EPYC).", "relaxations with a learned potential, and not DFT (120 atoms): 17 s on one shared H100.", "rev-vdW-DF2 relaxation of a slab, 6 runs (100 to 120 atoms): 60 to 692 s each on 16 vCPUs (AMD EPYC, Intel Xeon).", "rev-vdW-DF2 single point on a slab, with a search for lower electronic states, 3 runs (100 to 120 atoms): 44 to 722 s each on 16 vCPUs (AMD EPYC).", "r²SCAN+rVV10 single point on a slab, with a search for lower electronic states, 2 runs (100 to 120 atoms): 226 to 844 s each on 16 vCPUs (AMD EPYC, Intel Xeon).", "optB88-vdW single point on a slab, with a search for lower electronic states, 2 runs (100 to 120 atoms): 54 to 174 s each on 16 vCPUs (AMD EPYC, Intel Xeon).", "RPBE single point on a slab, with a search for lower electronic states, 2 runs (100 to 120 atoms): 59 to 226 s each on 16 vCPUs (Intel Xeon).", "rev-vdW-DF2 force constants of an adsorbate by finite differences in the DFT code, 4 runs (120 atoms): 974 to 1,597 s each on 16 vCPUs (AMD EPYC, Intel Xeon)."]}